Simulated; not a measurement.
{"material": "Au on CdS(0001)", "family": "semiconductors under one contact", "design": {"semiconductor": "CdS", "face": "(0001)", "contact": "Au"}, "name": "Au on CdS(0001)", "semiconductor": "CdS", "semiconductor_face": "(0001)", "contact": "Au", "contact_structure": "fcc", "contact_space_group": "Fm-3m", "spin": "none, so any magnetic order is left out", "terminating_element": null, "segregated_element": null, "method": "Periodic cells of alternating semiconductor and contact, each with two interfaces and its own orientation of the contact, which takes the strain. The learned potential PET-MAD chose each cell's endings and arrangement. Our DFT code then relaxed all but the semiconductor's middle in r²SCAN (PAW, 480 eV). A barrier joins r²SCAN's Fermi level to the bulk's HSE06 band edges through the electrostatic potential in that middle, with spin–orbit coupling in the valence edge. It is the named face's, and the interface energy is the mean of that face's and the opposite one's. The interface energy is against the bulk semiconductor and the strained contact, whose strain energy is the learned potential's, at the chemical potentials given, which are in the middle of any range that is left free, and against the pure element for any added atoms. That with no reservoir has each cell at the potentials that favour it least, of those that the two crystals allow. A relaxation has settled once its forces are under 0.12 eV/Å and the next step promises under 0.03 eV, or once they are under 0.35 eV/Å and two steps have gained under 0.03 eV.", "check_against_measurements": {"summary": "The calculated electron barriers were compared with 84 published values, for cleanly laid metals and a few silicides on 16 semiconductors, and their difference between two semiconductors under one contact was 0.42 eV off (root mean square), or 0.38 eV without two partly finished cases. Diamond, SiC, GaN and ZnO were then set aside, as their barriers had been 0.6 to 1.2 eV off in separate checks of changing the contact, and on the other eleven it was 0.30 eV off, against 0.58 eV for predicting none, with barriers that were 0.16 eV too low on average, and nearly 0.4 eV on ZnS, ZnTe and CdTe. The difference between two contacts on one III–V crystal was worse than predicting none, and so was that between two nitrides or other such compounds on Si or Ge. On Ge, counting a later comparison, six of the seven contacts that were calculated under 0.35 eV measure 0.49 to 0.60. The ordered alloys, InAs, GaSb, AlSb, AlP, BP, BAs, BeTe, CdSe, the polar faces of CdS, compound contacts on any of these but Si and Ge, hole barriers, interface energies and the effect of changing the face are unchecked.", "properties": {"electron barrier": {"bar": "missed, with an error in a change of 0.42 eV, against a bar of 0.40 and 1.50 for predicting no change, once two partly finished cases are counted", "least_change_taken_as_resolved": "0.45 eV"}}, "failed": {"a barrier's change between two contacts on one III–V crystal": "an error in a change of 0.22 eV, against a bar of 0.40 and 0.17 for predicting no change", "a barrier's change between two nitrides or other such compounds on Si or Ge": "an error in a change of 0.36 eV, against a bar of 0.40 and 0.26 for predicting no change"}}, "notes": ["on this polar face the barrier is rough, as the potential's slope in the semiconductor's middle is followed in a straight line to the face", "every interface is clean and at 0 K; the search lets the outer 3 to 4 Å of each crystal mix, which for a reactive metal can take up most or all of the contact, as that may be only 11 Å thick", "the search is short and can miss the lowest arrangement, and the barriers have no image lowering or band bending", "the k-mesh is shifted to leave out the zone's centre, so states at a band's very edge aren't sampled; a negative barrier means that the Fermi level lies in the band, and its size is rough", "VASP supplied the band edges' small steps from the k-mesh to the true extrema, and the spin–orbit shift", "the search could add or remove outer atoms, so the element that meets the contact needn't be the one that usually ends this face"], "caution": "Some of these results are doubtful; see the notes after them.", "electron_barrier_eV": 0.85, "hole_barrier_eV": 1.31, "hse06_band_gap_eV": 2.16, "interface_energy_J_per_m2": 0.51, "interface_energy_with_no_reservoir_J_per_m2": 0.72, "values_are": "means over the cells", "cells_without_a_result": 0, "barrier_standard_error_eV": 0.07, "barrier_standard_error_is": "from the 0.14 eV by which such a contact's cells usually scatter", "chemical_potentials_against_the_elements_eV": {"Cd": -0.81, "S": -0.81, "Au": 0.0}, "cells": [{"contact_face": "(100)", "contact_strains_percent": [5.1, 1.1], "area_angstrom2": 90.4, "formula": "Au67Cd49S48", "electron_barrier_eV": 0.83, "hole_barrier_eV": 1.33, "interface_energy_J_per_m2": 0.78, "rough_electron_barrier_at_the_opposite_face_eV": 0.56, "k_mesh": [4, 4, 1], "largest_force_eV_per_angstrom": 0.05, "relaxation_settled": true, "thickest_mixed_layer_angstrom": 0.1, "contact_atoms": 67, "contact_atoms_over_3.6_angstrom_from_the_semiconductors": 46, "structure_from_the_learned_potential": {"lattice_angstrom": [[-8.341, 0.0, 0.0], [2.085, -10.835, 0.0], [1.201, -4.421, 41.035]], "species": ["Au", "Au", "Au", "Au", "Au", "Au", "Au", "Au", "Au", "Au", "Au", "Au", "Au", "Au", "Au", "Cd", "Au", "Au", "S", "S", "S", "S", "S", "S", "Cd", "Cd", "Cd", "Cd", "Cd", "Cd", "S", "S", "S", "S", "S", "S", "Cd", "Cd", "Cd", "Cd", "Cd", "Cd", "S", "S", "S", "S", "S", "S", "Cd", "Cd", "Cd", "Cd", "Cd", "Cd", "S", "S", "S", "S", "S", "S", "Cd", "Cd", "Cd", "Cd", "Cd", "Cd", "S", "S", "S", "S", "S", "S", "Cd", "Cd", "Cd", "Cd", "Cd", "Cd", "S", "S", "S", "S", "S", "S", "Cd", "Cd", "Cd", "Cd", "Cd", "Cd", "S", "S", "S", "S", "S", "S", "Cd", "Cd", "Cd", "Cd", "Cd", "Cd", "S", "S", "S", "S", "S", "S", "Cd", "Cd", "Cd", "Cd", "Cd", "Cd", "Au", "Au", "Au", "Au", "Au", "Au", "Au", "Au", "Au", "Au", "Au", "Au", "Au", "Au", "Au", "Au", "Au", "Au", "Au", "Au", "Au", "Au", "Au", "Au", "Au", "Au", "Au", "Au", "Au", "Au", "Au", "Au", "Au", "Au", "Au", "Au", "Au", "Au", "Au", "Au", "Au", "Au", "Au", "Au", "Au", "Au", "Au", "Au", "Au", "Au"], "cartesian_positions_angstrom": [[-2.064, -6.392, -16.518], [-2.021, -10.572, -16.479], [-4.284, -4.18, -16.488], [-6.275, -2.022, -16.467], [0.09, -4.108, -16.467], [-1.872, -1.949, -16.452], [-6.255, -6.313, -16.417], [-6.168, -10.652, -16.398], [0.068, -8.428, -16.383], [-4.149, -8.503, -16.368], [-2.13, -4.154, -14.747], [-4.056, -1.998, -14.736], [-0.032, -6.233, -14.534], [-4.132, -6.336, -14.52], [-4.036, -10.779, -14.506], [0.094, -10.652, -14.469], [-2.014, -8.511, -14.433], [-6.186, -8.516, -14.431], [-4.188, -4.926, -12.452], [-0.003, -4.896, -12.445], [-6.252, -1.148, -12.338], [-2.088, -1.104, -12.253], [-2.088, -8.459, -12.043], [-6.274, -8.467, -12.04], [-2.105, -3.63, -11.668], [-6.258, -3.636, -11.673], [-0.01, -7.191, -11.306], [-4.187, -7.216, -11.307], [-4.205, -0.056, -11.281], [-8.302, -0.066, -11.285], [-2.091, -3.62, -9.053], [-6.258, -3.621, -9.053], [0.0, -7.19, -8.784], [-4.171, -7.193, -8.786], [-4.177, -0.023, -8.77], [0.002, -0.026, -8.774], [-4.174, -4.748, -8.066], [-0.004, -4.745, -8.066], [-2.089, -1.277, -8.048], [-6.256, -8.427, -8.036], [-2.084, -8.424, -8.036], [-6.258, -1.283, -8.041], [-6.256, -8.427, -5.5], [0.0, -4.816, -5.5], [-2.085, -8.427, -5.5], [-4.17, -4.816, -5.5], [-6.256, -1.204, -5.5], [-2.085, -1.204, -5.5], [-4.17, -7.223, -4.666], [-6.256, -3.612, -4.666], [0.0, -7.223, -4.666], [-2.085, -3.612, -4.666], [-2.085, -10.835, -4.666], [0.0, 0.0, -4.666], [-4.17, -7.223, -2.112], [-6.256, -3.612, -2.112], [0.0, -7.223, -2.112], [-2.085, -3.612, -2.112], [-2.085, -10.835, -2.112], [0.0, 0.0, -2.112], [-6.256, -8.427, -1.277], [0.0, -4.816, -1.277], [-2.085, -8.427, -1.277], [-4.17, -4.816, -1.277], [-6.256, -1.204, -1.277], [-2.085, -1.204, -1.277], [-6.256, -8.427, 1.277], [0.0, -4.816, 1.277], [-2.085, -8.427, 1.277], [-4.17, -4.816, 1.277], [-6.256, -1.204, 1.277], [-2.085, -1.204, 1.277], [-4.17, -7.223, 2.112], [-6.256, -3.612, 2.112], [0.0, -7.223, 2.112], [-2.085, -3.612, 2.112], [-2.085, -10.835, 2.112], [0.0, 0.0, 2.112], [-4.17, -7.223, 4.666], [-6.256, -3.612, 4.666], [0.0, -7.223, 4.666], [-2.085, -3.612, 4.666], [-2.085, -10.835, 4.666], [0.0, 0.0, 4.666], [-6.256, -8.427, 5.5], [0.0, -4.816, 5.5], [-2.085, -8.427, 5.5], [-4.17, -4.816, 5.5], [-6.256, -1.204, 5.5], [-2.085, -1.204, 5.5], [-2.101, -8.432, 8.044], [-6.271, -8.432, 8.044], [-4.125, -4.826, 8.054], [0.045, -4.826, 8.054], [-6.253, -1.21, 8.056], [-2.083, -1.21, 8.056], [-0.013, -7.237, 8.867], [-4.183, -7.238, 8.868], [-2.085, -10.834, 8.865], [-2.039, -3.62, 8.871], [-6.209, -3.62, 8.871], [-6.256, -10.834, 8.865], [-0.184, -7.261, 11.418], [-4.354, -7.262, 11.419], [-1.928, -3.616, 11.433], [-6.098, -3.616, 11.432], [-2.026, -10.796, 11.429], [-6.196, -10.796, 11.428], [0.198, -4.882, 12.255], [-3.972, -4.883, 12.254], [-2.001, -1.188, 12.274], [-6.172, -1.189, 12.275], [-6.522, -8.424, 12.428], [-2.351, -8.424, 12.429], [-2.884, -6.377, 14.624], [-7.054, -6.379, 14.625], [1.184, -10.726, 14.646], [-2.987, -10.73, 14.646], [-0.787, -8.56, 14.705], [-4.962, -8.57, 14.706], [-7.162, -2.102, 14.722], [-2.991, -2.095, 14.723], [-0.85, -4.217, 14.736], [-5.02, -4.22, 14.736], [-0.873, -10.728, 16.633], [-5.043, -10.732, 16.635], [-4.997, -6.408, 16.641], [-2.908, -8.56, 16.639], [-0.828, -6.406, 16.642], [1.263, -8.56, 16.644], [-5.047, -2.047, 16.667], [-0.878, -2.047, 16.667], [-2.933, -4.253, 16.673], [-7.103, -4.255, 16.674], [-7.118, -2.061, 18.638], [-5.002, -8.567, 18.625], [1.226, -10.731, 18.629], [-2.948, -2.062, 18.641], [-5.02, -4.232, 18.64], [-7.098, -6.405, 18.637], [-0.84, -8.569, 18.628], [-2.937, -10.726, 18.631], [-0.855, -4.237, 18.641], [-2.922, -6.406, 18.64], [-0.85, -2.072, 20.615], [1.241, -8.564, 20.605], [-0.856, -10.733, 20.622], [-5.029, -2.056, 20.615], [-7.107, -4.236, 20.614], [-0.836, -6.406, 20.632], [-2.936, -8.562, 20.624], [-5.022, -10.724, 20.608], [-2.924, -4.238, 20.625], [-5.011, -6.398, 20.615], [-2.932, -2.078, 22.585], [-0.864, -8.579, 22.595], [-2.961, -10.752, 22.615], [-7.104, -2.069, 22.592], [-0.821, -4.216, 22.635], [-2.907, -6.38, 22.61], [-5.04, -8.578, 22.59], [1.236, -10.74, 22.582], [-5.01, -4.212, 22.595], [-7.078, -6.377, 22.593]]}, "structure_relaxed_in_r2scan": {"lattice_angstrom": [[-8.341, 0.0, 0.0], [2.085, -10.835, 0.0], [1.202, -4.404, 40.964]], "species": ["Au", "Au", "Au", "Au", "Au", "Au", "Au", "Au", "Au", "Au", "Au", "Au", "Au", "Au", "Au", "Cd", "Au", "Au", "S", "S", "S", "S", "S", "S", "Cd", "Cd", "Cd", "Cd", "Cd", "Cd", "S", "S", "S", "S", "S", "S", "Cd", "Cd", "Cd", "Cd", "Cd", "Cd", "S", "S", "S", "S", "S", "S", "Cd", "Cd", "Cd", "Cd", "Cd", "Cd", "S", "S", "S", "S", "S", "S", "Cd", "Cd", "Cd", "Cd", "Cd", "Cd", "S", "S", "S", "S", "S", "S", "Cd", "Cd", "Cd", "Cd", "Cd", "Cd", "S", "S", "S", "S", "S", "S", "Cd", "Cd", "Cd", "Cd", "Cd", "Cd", "S", "S", "S", "S", "S", "S", "Cd", "Cd", "Cd", "Cd", "Cd", "Cd", "S", "S", "S", "S", "S", "S", "Cd", "Cd", "Cd", "Cd", "Cd", "Cd", "Au", "Au", "Au", "Au", "Au", "Au", "Au", "Au", "Au", "Au", "Au", "Au", "Au", "Au", "Au", "Au", "Au", "Au", "Au", "Au", "Au", "Au", "Au", "Au", "Au", "Au", "Au", "Au", "Au", "Au", "Au", "Au", "Au", "Au", "Au", "Au", "Au", "Au", "Au", "Au", "Au", "Au", "Au", "Au", "Au", "Au", "Au", "Au", "Au", "Au"], "cartesian_positions_angstrom": [[-2.079, -6.424, -16.518], [-2.044, -10.53, -16.493], [-4.34, -4.204, -16.524], [-6.295, -2.032, -16.494], [0.106, -4.106, -16.488], [-1.804, -1.918, -16.478], [-6.276, -6.325, -16.411], [-6.138, -10.638, -16.391], [0.067, -8.423, -16.374], [-4.172, -8.498, -16.354], [-2.158, -4.122, -14.833], [-4.025, -1.999, -14.845], [-0.069, -6.173, -14.541], [-4.148, -6.292, -14.531], [-4.008, -10.848, -14.51], [0.078, -10.665, -14.497], [-2.028, -8.522, -14.457], [-6.226, -8.518, -14.44], [-4.195, -4.93, -12.421], [0.01, -4.903, -12.415], [-6.267, -1.145, -12.315], [-2.075, -1.118, -12.247], [-2.076, -8.464, -12.057], [-6.268, -8.469, -12.04], [-2.099, -3.646, -11.68], [-6.255, -3.632, -11.664], [-0.004, -7.199, -11.316], [-4.173, -7.228, -11.329], [-4.199, -0.068, -11.3], [-8.31, -0.062, -11.273], [-2.091, -3.619, -9.049], [-6.258, -3.62, -9.038], [-0.002, -7.193, -8.788], [-4.169, -7.198, -8.797], [-4.175, -0.021, -8.782], [0.002, -0.022, -8.761], [-4.172, -4.753, -8.07], [-0.007, -4.746, -8.069], [-2.09, -1.276, -8.051], [-6.256, -8.42, -8.037], [-2.087, -8.425, -8.036], [-6.253, -1.278, -8.042], [-6.256, -8.427, -5.5], [0.0, -4.816, -5.5], [-2.085, -8.427, -5.5], [-4.17, -4.816, -5.5], [-6.256, -1.204, -5.5], [-2.085, -1.204, -5.5], [-4.17, -7.223, -4.666], [-6.256, -3.612, -4.666], [0.0, -7.223, -4.666], [-2.085, -3.612, -4.666], [-2.085, -10.835, -4.666], [0.0, 0.0, -4.666], [-4.17, -7.223, -2.112], [-6.256, -3.612, -2.112], [0.0, -7.223, -2.112], [-2.085, -3.612, -2.112], [-2.085, -10.835, -2.112], [0.0, 0.0, -2.112], [-6.256, -8.427, -1.277], [0.0, -4.816, -1.277], [-2.085, -8.427, -1.277], [-4.17, -4.816, -1.277], [-6.256, -1.204, -1.277], [-2.085, -1.204, -1.277], [-6.256, -8.427, 1.277], [0.0, -4.816, 1.277], [-2.085, -8.427, 1.277], [-4.17, -4.816, 1.277], [-6.256, -1.204, 1.277], [-2.085, -1.204, 1.277], [-4.17, -7.223, 2.112], [-6.256, -3.612, 2.112], [0.0, -7.223, 2.112], [-2.085, -3.612, 2.112], [-2.085, -10.835, 2.112], [0.0, 0.0, 2.112], [-4.17, -7.223, 4.666], [-6.256, -3.612, 4.666], [0.0, -7.223, 4.666], [-2.085, -3.612, 4.666], [-2.085, -10.835, 4.666], [0.0, 0.0, 4.666], [-6.256, -8.427, 5.5], [0.0, -4.816, 5.5], [-2.085, -8.427, 5.5], [-4.17, -4.816, 5.5], [-6.256, -1.204, 5.5], [-2.085, -1.204, 5.5], [-2.104, -8.435, 8.037], [-6.273, -8.435, 8.038], [-4.125, -4.827, 8.051], [0.044, -4.825, 8.05], [-6.253, -1.212, 8.051], [-2.084, -1.212, 8.052], [-0.016, -7.24, 8.877], [-4.186, -7.24, 8.881], [-2.086, -10.836, 8.885], [-2.038, -3.621, 8.892], [-6.208, -3.622, 8.89], [-6.257, -10.837, 8.881], [-0.182, -7.268, 11.414], [-4.352, -7.27, 11.42], [-1.938, -3.621, 11.443], [-6.105, -3.623, 11.44], [-2.019, -10.798, 11.434], [-6.189, -10.804, 11.431], [0.194, -4.896, 12.301], [-3.978, -4.897, 12.305], [-1.992, -1.19, 12.317], [-6.16, -1.193, 12.316], [-6.519, -8.428, 12.456], [-2.344, -8.42, 12.47], [-2.891, -6.379, 14.658], [-7.055, -6.38, 14.649], [1.195, -10.734, 14.68], [-2.985, -10.737, 14.678], [-0.78, -8.572, 14.747], [-4.964, -8.575, 14.746], [-7.161, -2.095, 14.755], [-3.0, -2.091, 14.754], [-0.849, -4.221, 14.773], [-5.029, -4.216, 14.776], [-0.875, -10.733, 16.662], [-5.048, -10.73, 16.668], [-4.998, -6.403, 16.672], [-2.893, -8.56, 16.651], [-0.826, -6.408, 16.669], [1.273, -8.566, 16.665], [-5.056, -2.045, 16.685], [-0.893, -2.048, 16.68], [-2.936, -4.259, 16.689], [-7.109, -4.258, 16.697], [-7.132, -2.059, 18.622], [-4.99, -8.555, 18.623], [1.216, -10.732, 18.624], [-2.96, -2.067, 18.631], [-5.019, -4.218, 18.634], [-7.092, -6.413, 18.637], [-0.839, -8.563, 18.621], [-2.944, -10.719, 18.621], [-0.859, -4.236, 18.631], [-2.905, -6.415, 18.632], [-0.859, -2.066, 20.589], [1.222, -8.574, 20.575], [-0.867, -10.733, 20.599], [-5.037, -2.041, 20.586], [-7.11, -4.222, 20.58], [-0.836, -6.403, 20.621], [-2.925, -8.556, 20.613], [-5.033, -10.733, 20.575], [-2.92, -4.236, 20.6], [-4.982, -6.377, 20.58], [-2.941, -2.063, 22.516], [-0.876, -8.576, 22.569], [-2.98, -10.752, 22.559], [-7.111, -2.058, 22.536], [-0.815, -4.199, 22.583], [-2.892, -6.369, 22.584], [-5.058, -8.574, 22.495], [1.224, -10.726, 22.534], [-5.01, -4.201, 22.527], [-7.056, -6.366, 22.495]]}}, {"contact_face": "(111)", "contact_strains_percent": [-4.7, -4.7], "area_angstrom2": 60.2, "formula": "Au53Cd31S28", "electron_barrier_eV": 0.96, "hole_barrier_eV": 1.2, "interface_energy_J_per_m2": 0.42, "rough_electron_barrier_at_the_opposite_face_eV": 0.29, "k_mesh": [4, 4, 1], "largest_force_eV_per_angstrom": 0.053, "relaxation_settled": true, "thickest_mixed_layer_angstrom": 0.2, "contact_atoms": 53, "contact_atoms_over_3.6_angstrom_from_the_semiconductors": 36, "structure_from_the_learned_potential": {"lattice_angstrom": [[8.341, 0.0, 0.0], [-4.17, 7.223, 0.0], [2.778, 0.142, 40.827]], "species": ["Au", "Au", "Au", "Au", "Au", "Au", "Au", "Au", "Au", "Au", "Au", "Au", "Au", "Au", "Au", "Au", "Cd", "Cd", "Au", "Cd", "S", "S", "S", "S", "Cd", "Cd", "Cd", "Cd", "S", "S", "S", "S", "Cd", "Cd", "Cd", "Cd", "S", "S", "S", "S", "Cd", "Cd", "Cd", "Cd", "S", "S", "S", "S", "Cd", "Cd", "Cd", "Cd", "S", "S", "S", "S", "Cd", "Cd", "Cd", "Cd", "S", "S", "S", "S", "Cd", "Cd", "Cd", "Cd", "S", "S", "S", "S", "Cd", "Cd", "Cd", "Cd", "Au", "Au", "Au", "Au", "Au", "Au", "Au", "Au", "Au", "Au", "Au", "Au", "Au", "Au", "Au", "Au", "Au", "Au", "Au", "Au", "Au", "Au", "Au", "Au", "Au", "Au", "Au", "Au", "Au", "Au", "Au", "Au", "Au", "Au", "Au", "Au"], "cartesian_positions_angstrom": [[0.669, 1.946, -15.643], [3.476, 1.95, -15.636], [-2.102, 6.76, -15.583], [0.67, 6.747, -15.496], [3.464, 6.747, -15.486], [6.239, 1.94, -15.428], [2.066, 4.34, -15.446], [-0.719, 4.347, -15.365], [4.852, 4.348, -15.357], [2.092, 1.215, -13.28], [-0.431, 2.474, -12.994], [6.226, 0.23, -13.005], [-2.13, 5.603, -12.95], [4.6, 2.516, -12.948], [3.442, 5.032, -12.856], [0.64, 5.041, -12.851], [0.243, 0.114, -11.452], [3.89, 0.125, -11.437], [2.031, 3.004, -11.295], [-2.022, 3.627, -11.123], [2.081, 3.645, -8.973], [4.169, 7.237, -8.929], [4.149, 0.016, -8.922], [6.256, 3.608, -8.681], [2.073, 6.038, -8.066], [4.088, 2.41, -8.034], [0.079, 2.403, -8.031], [-2.098, 6.073, -8.025], [2.085, 6.019, -5.5], [4.17, 2.408, -5.5], [-2.085, 6.019, -5.5], [0.0, 2.408, -5.5], [0.0, 0.0, -4.666], [-2.085, 3.612, -4.666], [4.17, 0.0, -4.666], [2.085, 3.612, -4.666], [0.0, 0.0, -2.112], [-2.085, 3.612, -2.112], [4.17, 0.0, -2.112], [2.085, 3.612, -2.112], [2.085, 6.019, -1.277], [4.17, 2.408, -1.277], [-2.085, 6.019, -1.277], [0.0, 2.408, -1.277], [2.085, 6.019, 1.277], [4.17, 2.408, 1.277], [-2.085, 6.019, 1.277], [0.0, 2.408, 1.277], [0.0, 0.0, 2.112], [-2.085, 3.612, 2.112], [4.17, 0.0, 2.112], [2.085, 3.612, 2.112], [0.0, 0.0, 4.666], [-2.085, 3.612, 4.666], [4.17, 0.0, 4.666], [2.085, 3.612, 4.666], [2.085, 6.019, 5.5], [4.17, 2.408, 5.5], [-2.085, 6.019, 5.5], [0.0, 2.408, 5.5], [0.002, 2.406, 8.047], [-2.078, 6.012, 8.048], [4.181, 2.406, 8.048], [2.09, 6.018, 8.055], [2.092, 3.602, 8.862], [-4.158, 7.223, 8.866], [-0.0, 7.224, 8.873], [-2.078, 3.609, 8.887], [2.088, 3.59, 11.42], [0.026, 0.008, 11.423], [4.154, 0.008, 11.43], [-2.078, 3.609, 11.438], [2.093, 6.019, 12.178], [4.178, 2.417, 12.345], [0.001, 2.41, 12.352], [-2.085, 6.005, 12.358], [2.033, 1.257, 14.863], [6.203, 3.664, 14.904], [3.425, 3.665, 14.902], [4.815, 6.07, 14.916], [0.642, 3.664, 14.919], [7.593, 1.256, 14.918], [4.816, 1.255, 14.918], [-0.747, 6.068, 14.934], [2.035, 6.068, 14.982], [3.441, 6.891, 17.556], [2.046, 4.477, 17.566], [0.653, 6.89, 17.546], [6.218, 2.076, 17.549], [4.827, 4.482, 17.566], [-0.732, 4.481, 17.581], [0.659, 2.074, 17.578], [-2.125, 6.892, 17.577], [3.432, 2.074, 17.554], [3.444, 5.295, 20.162], [6.227, 0.478, 20.12], [0.667, 5.293, 20.186], [4.837, 2.89, 20.121], [3.446, 0.478, 20.127], [-2.113, 5.294, 20.172], [2.053, 2.892, 20.169], [0.665, 0.481, 20.158], [-0.721, 2.891, 20.169], [2.065, 6.101, 22.745], [4.843, 1.288, 22.648], [-0.72, 6.101, 22.752], [3.451, 3.705, 22.729], [2.056, 1.289, 22.709], [-3.498, 6.102, 22.74], [0.673, 3.7, 22.849], [-0.711, 1.29, 22.711], [-2.105, 3.705, 22.736]]}, "structure_relaxed_in_r2scan": {"lattice_angstrom": [[8.341, 0.0, 0.0], [-4.17, 7.223, 0.0], [2.874, 0.094, 40.829]], "species": ["Au", "Au", "Au", "Au", "Au", "Au", "Au", "Au", "Au", "Au", "Au", "Au", "Au", "Au", "Au", "Au", "Cd", "Cd", "Au", "Cd", "S", "S", "S", "S", "Cd", "Cd", "Cd", "Cd", "S", "S", "S", "S", "Cd", "Cd", "Cd", "Cd", "S", "S", "S", "S", "Cd", "Cd", "Cd", "Cd", "S", "S", "S", "S", "Cd", "Cd", "Cd", "Cd", "S", "S", "S", "S", "Cd", "Cd", "Cd", "Cd", "S", "S", "S", "S", "Cd", "Cd", "Cd", "Cd", "S", "S", "S", "S", "Cd", "Cd", "Cd", "Cd", "Au", "Au", "Au", "Au", "Au", "Au", "Au", "Au", "Au", "Au", "Au", "Au", "Au", "Au", "Au", "Au", "Au", "Au", "Au", "Au", "Au", "Au", "Au", "Au", "Au", "Au", "Au", "Au", "Au", "Au", "Au", "Au", "Au", "Au", "Au", "Au"], "cartesian_positions_angstrom": [[0.666, 1.95, -15.663], [3.469, 1.951, -15.656], [-2.102, 6.769, -15.604], [0.674, 6.748, -15.514], [3.462, 6.748, -15.548], [6.238, 1.939, -15.443], [2.072, 4.344, -15.487], [-0.716, 4.353, -15.38], [4.853, 4.351, -15.382], [2.06, 1.242, -13.276], [-0.476, 2.474, -12.955], [6.254, 0.197, -13.016], [-2.09, 5.644, -12.945], [4.61, 2.46, -12.974], [3.492, 5.017, -12.888], [0.674, 5.011, -12.871], [0.24, 0.079, -11.457], [3.899, 0.114, -11.458], [2.106, 3.045, -11.299], [-2.102, 3.659, -11.128], [2.08, 3.627, -8.946], [4.175, 7.235, -8.921], [4.158, 0.008, -8.926], [6.249, 3.607, -8.681], [2.08, 6.029, -8.078], [4.091, 2.396, -8.036], [0.065, 2.4, -8.036], [-2.092, 6.074, -8.027], [2.085, 6.019, -5.5], [4.17, 2.408, -5.5], [-2.085, 6.019, -5.5], [0.0, 2.408, -5.5], [0.0, 0.0, -4.666], [-2.085, 3.612, -4.666], [4.17, 0.0, -4.666], [2.085, 3.612, -4.666], [0.0, 0.0, -2.112], [-2.085, 3.612, -2.112], [4.17, 0.0, -2.112], [2.085, 3.612, -2.112], [2.085, 6.019, -1.277], [4.17, 2.408, -1.277], [-2.085, 6.019, -1.277], [0.0, 2.408, -1.277], [2.085, 6.019, 1.277], [4.17, 2.408, 1.277], [-2.085, 6.019, 1.277], [0.0, 2.408, 1.277], [0.0, 0.0, 2.112], [-2.085, 3.612, 2.112], [4.17, 0.0, 2.112], [2.085, 3.612, 2.112], [0.0, 0.0, 4.666], [-2.085, 3.612, 4.666], [4.17, 0.0, 4.666], [2.085, 3.612, 4.666], [2.085, 6.019, 5.5], [4.17, 2.408, 5.5], [-2.085, 6.019, 5.5], [0.0, 2.408, 5.5], [-0.002, 2.408, 8.04], [-2.081, 6.011, 8.042], [4.18, 2.408, 8.042], [2.088, 6.019, 8.046], [2.091, 3.602, 8.875], [-4.159, 7.223, 8.881], [-0.001, 7.223, 8.886], [-2.078, 3.609, 8.91], [2.074, 3.602, 11.419], [0.004, 0.011, 11.424], [4.148, 0.008, 11.43], [-2.083, 3.609, 11.455], [2.079, 6.021, 12.246], [4.152, 2.417, 12.367], [0.006, 2.404, 12.403], [-2.103, 6.024, 12.386], [2.019, 1.265, 14.815], [6.194, 3.67, 14.903], [3.414, 3.672, 14.902], [4.804, 6.075, 14.923], [0.63, 3.669, 14.951], [7.584, 1.264, 14.953], [4.803, 1.261, 14.915], [-0.757, 6.076, 14.934], [2.024, 6.074, 15.026], [3.427, 6.896, 17.571], [2.03, 4.482, 17.595], [0.633, 6.898, 17.548], [6.2, 2.084, 17.534], [4.81, 4.489, 17.564], [-0.751, 4.489, 17.58], [0.644, 2.08, 17.59], [-2.143, 6.901, 17.559], [3.411, 2.08, 17.534], [3.444, 5.295, 20.159], [6.227, 0.479, 20.085], [0.667, 5.296, 20.17], [4.836, 2.89, 20.096], [3.445, 0.48, 20.099], [-2.112, 5.296, 20.148], [2.054, 2.893, 20.18], [0.666, 0.482, 20.15], [-0.723, 2.891, 20.146], [2.094, 6.09, 22.731], [4.873, 1.276, 22.618], [-0.687, 6.089, 22.724], [3.479, 3.693, 22.737], [2.085, 1.28, 22.71], [-3.472, 6.092, 22.728], [0.699, 3.688, 22.842], [-0.684, 1.279, 22.686], [-2.076, 3.691, 22.705]]}}, {"contact_face": "(111)", "contact_strains_percent": [4.9, 4.9], "area_angstrom2": 105.4, "formula": "Au79Cd56S56", "electron_barrier_eV": 0.88, "hole_barrier_eV": 1.29, "interface_energy_J_per_m2": 0.77, "rough_electron_barrier_at_the_opposite_face_eV": 0.54, "k_mesh": [4, 4, 1], "largest_force_eV_per_angstrom": 0.066, "relaxation_settled": true, "thickest_mixed_layer_angstrom": 0.0, "contact_atoms": 79, "contact_atoms_over_3.6_angstrom_from_the_semiconductors": 52, "structure_from_the_learned_potential": {"lattice_angstrom": [[-2.085, 10.835, 0.0], [-8.341, -7.223, 0.0], [-0.442, -2.34, 40.87]], "species": ["Au", "Au", "Au", "Au", "Au", "Au", "Au", "Au", "Au", "Au", "Au", "Au", "Au", "Au", "Au", "Au", "Au", "Au", "Au", "Au", "Au", "Au", "Au", "Au", "Au", "Au", "S", "S", "S", "S", "S", "S", "S", "Cd", "Cd", "Cd", "Cd", "Cd", "Cd", "Cd", "S", "S", "S", "S", "S", "S", "S", "Cd", "Cd", "Cd", "Cd", "Cd", "Cd", "Cd", "S", "S", "S", "S", "S", "S", "S", "Cd", "Cd", "Cd", "Cd", "Cd", "Cd", "Cd", "S", "S", "S", "S", "S", "S", "S", "Cd", "Cd", "Cd", "Cd", "Cd", "Cd", "Cd", "S", "S", "S", "S", "S", "S", "S", "Cd", "Cd", "Cd", "Cd", "Cd", "Cd", "Cd", "S", "S", "S", "S", "S", "S", "S", "Cd", "Cd", "Cd", "Cd", "Cd", "Cd", "Cd", "S", "S", "S", "S", "S", "S", "S", "Cd", "Cd", "Cd", "Cd", "Cd", "Cd", "Cd", "S", "S", "S", "S", "S", "S", "S", "Cd", "Cd", "Cd", "Cd", "Cd", "Cd", "Cd", "Au", "Au", "Au", "Au", "Au", "Au", "Au", "Au", "Au", "Au", "Au", "Au", "Au", "Au", "Au", "Au", "Au", "Au", "Au", "Au", "Au", "Au", "Au", "Au", "Au", "Au", "Au", "Au", "Au", "Au", "Au", "Au", "Au", "Au", "Au", "Au", "Au", "Au", "Au", "Au", "Au", "Au", "Au", "Au", "Au", "Au", "Au", "Au", "Au", "Au", "Au", "Au", "Au"], "cartesian_positions_angstrom": [[-6.26, -3.577, -17.024], [-8.821, 1.981, -17.001], [-3.551, 9.503, -17.008], [-2.282, 6.682, -17.001], [-7.524, -0.764, -16.986], [-8.066, -6.055, -16.979], [-5.294, 6.93, -16.977], [-4.452, -0.976, -16.896], [-1.082, 3.924, -16.889], [-7.017, 4.388, -16.879], [-2.729, 1.444, -16.739], [-5.783, 1.694, -16.733], [-4.039, 4.2, -16.728], [-7.702, -2.556, -14.818], [-4.66, -2.837, -14.818], [-6.423, -5.312, -14.803], [-10.272, 2.991, -14.802], [-9.015, 0.226, -14.803], [-3.685, 7.74, -14.797], [-5.975, -0.146, -14.609], [-1.039, 2.181, -14.602], [-2.804, -0.415, -14.599], [-7.355, 2.681, -14.59], [-5.522, 5.285, -14.595], [-2.382, 5.064, -14.59], [-4.175, 2.433, -14.513], [-6.237, -1.116, -12.332], [-8.437, -4.827, -12.315], [-6.206, 5.955, -12.31], [-2.138, -1.162, -12.304], [-8.298, 2.434, -12.293], [-2.102, 5.966, -12.285], [-4.18, 2.414, -12.113], [-6.264, -3.606, -11.674], [-8.357, 0.006, -11.466], [-4.173, 7.237, -11.464], [-2.094, 10.83, -11.462], [-4.179, 0.007, -11.297], [-2.1, 3.612, -11.287], [-6.262, 3.611, -11.286], [-6.26, -3.604, -9.046], [-8.359, -0.005, -8.911], [-10.417, 3.61, -8.909], [-4.176, 7.247, -8.909], [-4.191, -0.015, -8.782], [-2.066, 3.613, -8.774], [-6.27, 3.639, -8.773], [-8.279, -4.818, -8.054], [-6.286, 6.087, -8.054], [-6.302, -1.25, -8.053], [-8.358, 2.387, -8.041], [-2.108, 6.047, -8.042], [-2.065, -1.194, -8.04], [-4.176, 2.411, -8.031], [-8.341, -4.816, -5.5], [-2.085, 6.019, -5.5], [-6.256, -1.204, -5.5], [-8.341, 2.408, -5.5], [-2.085, -1.204, -5.5], [-4.17, 2.408, -5.5], [-6.256, 6.019, -5.5], [-6.256, -3.612, -4.666], [-8.341, 0.0, -4.666], [-4.17, 0.0, -4.666], [-6.256, 3.612, -4.666], [0.0, 0.0, -4.666], [-2.085, 3.612, -4.666], [-4.17, 7.223, -4.666], [-6.256, -3.612, -2.112], [-8.341, 0.0, -2.112], [-4.17, 0.0, -2.112], [-6.256, 3.612, -2.112], [0.0, 0.0, -2.112], [-2.085, 3.612, -2.112], [-4.17, 7.223, -2.112], [-8.341, -4.816, -1.277], [-2.085, 6.019, -1.277], [-6.256, -1.204, -1.277], [-8.341, 2.408, -1.277], [-2.085, -1.204, -1.277], [-4.17, 2.408, -1.277], [-6.256, 6.019, -1.277], [-8.341, -4.816, 1.277], [-2.085, 6.019, 1.277], [-6.256, -1.204, 1.277], [-8.341, 2.408, 1.277], [-2.085, -1.204, 1.277], [-4.17, 2.408, 1.277], [-6.256, 6.019, 1.277], [-6.256, -3.612, 2.112], [-8.341, 0.0, 2.112], [-4.17, 0.0, 2.112], [-6.256, 3.612, 2.112], [0.0, 0.0, 2.112], [-2.085, 3.612, 2.112], [-4.17, 7.223, 2.112], [-6.256, -3.612, 4.666], [-8.341, 0.0, 4.666], [-4.17, 0.0, 4.666], [-6.256, 3.612, 4.666], [0.0, 0.0, 4.666], [-2.085, 3.612, 4.666], [-4.17, 7.223, 4.666], [-8.341, -4.816, 5.5], [-2.085, 6.019, 5.5], [-6.256, -1.204, 5.5], [-8.341, 2.408, 5.5], [-2.085, -1.204, 5.5], [-4.17, 2.408, 5.5], [-6.256, 6.019, 5.5], [-4.168, 2.411, 8.039], [-8.331, -4.833, 8.046], [-8.34, 2.416, 8.049], [-6.257, -1.219, 8.049], [-2.084, 6.02, 8.056], [-6.242, 6.025, 8.06], [-2.057, -1.218, 8.058], [-4.157, -0.007, 8.812], [-2.071, 3.602, 8.843], [-8.334, 0.008, 8.857], [-6.253, 3.611, 8.863], [-6.256, -3.628, 8.883], [-4.161, 7.218, 8.923], [-10.415, 3.612, 8.922], [-4.166, 0.013, 11.366], [-2.08, 3.573, 11.396], [-8.328, 0.034, 11.416], [-6.226, 3.592, 11.423], [-6.288, -3.638, 11.44], [-10.391, 3.618, 11.482], [-4.159, 7.214, 11.49], [-2.029, 5.972, 12.251], [-6.237, -1.208, 12.241], [-2.094, -1.162, 12.267], [-6.29, 5.989, 12.277], [-4.146, 2.384, 12.387], [-8.281, 2.426, 12.403], [-8.375, -4.821, 12.457], [-8.972, -2.641, 14.604], [-3.674, 0.118, 14.644], [-2.191, 2.367, 14.666], [-5.871, 1.811, 14.694], [-7.449, -0.408, 14.723], [-5.245, -2.09, 14.793], [-4.324, 4.114, 14.785], [-6.797, -4.38, 14.859], [-7.498, 4.034, 14.827], [-0.115, 0.511, 14.853], [-9.29, 1.614, 14.921], [-2.657, 6.411, 14.952], [-3.902, 8.913, 14.948], [-5.717, 6.497, 14.953], [-2.61, 4.377, 17.1], [-4.354, 1.888, 17.095], [-9.195, -0.306, 17.136], [-7.451, 2.16, 17.127], [-6.176, -0.575, 17.201], [-7.984, -3.099, 17.198], [-3.282, -0.927, 17.223], [-5.782, 4.637, 17.187], [-1.413, 1.587, 17.222], [-8.856, 4.883, 17.226], [-5.057, -3.443, 17.257], [-2.317, 9.677, 17.254], [-4.077, 7.172, 17.265], [-8.954, 3.137, 19.437], [-8.144, -4.879, 19.47], [-1.632, -0.152, 19.481], [-3.4, -2.661, 19.487], [-7.201, 5.616, 19.462], [-1.088, 5.143, 19.411], [-2.854, 2.628, 19.419], [-4.629, 0.149, 19.468], [-6.399, -2.354, 19.476], [-2.38, 7.88, 19.433], [-4.139, 5.345, 19.415], [-5.879, 2.854, 19.406], [-7.656, 0.426, 19.431], [-8.355, -6.635, 21.692], [-1.258, 3.344, 21.68], [-3.072, 0.853, 21.757], [-4.788, -1.588, 21.764], [-6.51, -4.124, 21.696], [-2.546, 6.118, 21.644], [-4.313, 3.566, 21.68], [-6.04, 1.105, 21.755], [-7.798, -1.333, 21.69], [-3.871, 8.936, 21.694], [-5.606, 6.39, 21.685], [-7.338, 3.833, 21.689], [-9.109, 1.416, 21.685]]}, "structure_relaxed_in_r2scan": {"lattice_angstrom": [[-2.085, 10.835, 0.0], [-8.341, -7.223, 0.0], [-0.429, -2.355, 40.831]], "species": ["Au", "Au", "Au", "Au", "Au", "Au", "Au", "Au", "Au", "Au", "Au", "Au", "Au", "Au", "Au", "Au", "Au", "Au", "Au", "Au", "Au", "Au", "Au", "Au", "Au", "Au", "S", "S", "S", "S", "S", "S", "S", "Cd", "Cd", "Cd", "Cd", "Cd", "Cd", "Cd", "S", "S", "S", "S", "S", "S", "S", "Cd", "Cd", "Cd", "Cd", "Cd", "Cd", "Cd", "S", "S", "S", "S", "S", "S", "S", "Cd", "Cd", "Cd", "Cd", "Cd", "Cd", "Cd", "S", "S", "S", "S", "S", "S", "S", "Cd", "Cd", "Cd", "Cd", "Cd", "Cd", "Cd", "S", "S", "S", "S", "S", "S", "S", "Cd", "Cd", "Cd", "Cd", "Cd", "Cd", "Cd", "S", "S", "S", "S", "S", "S", "S", "Cd", "Cd", "Cd", "Cd", "Cd", "Cd", "Cd", "S", "S", "S", "S", "S", "S", "S", "Cd", "Cd", "Cd", "Cd", "Cd", "Cd", "Cd", "S", "S", "S", "S", "S", "S", "S", "Cd", "Cd", "Cd", "Cd", "Cd", "Cd", "Cd", "Au", "Au", "Au", "Au", "Au", "Au", "Au", "Au", "Au", "Au", "Au", "Au", "Au", "Au", "Au", "Au", "Au", "Au", "Au", "Au", "Au", "Au", "Au", "Au", "Au", "Au", "Au", "Au", "Au", "Au", "Au", "Au", "Au", "Au", "Au", "Au", "Au", "Au", "Au", "Au", "Au", "Au", "Au", "Au", "Au", "Au", "Au", "Au", "Au", "Au", "Au", "Au", "Au"], "cartesian_positions_angstrom": [[-6.247, -3.577, -17.107], [-8.848, 2.014, -17.03], [-3.575, 9.492, -17.035], [-2.29, 6.679, -17.039], [-7.499, -0.728, -17.025], [-8.099, -6.043, -17.009], [-5.299, 6.9, -17.015], [-4.425, -0.938, -16.898], [-1.118, 3.931, -16.899], [-7.022, 4.361, -16.88], [-2.722, 1.451, -16.719], [-5.804, 1.705, -16.712], [-4.066, 4.212, -16.704], [-7.672, -2.573, -14.89], [-4.693, -2.861, -14.877], [-6.434, -5.279, -14.86], [-10.31, 2.996, -14.844], [-9.0, 0.231, -14.862], [-3.687, 7.701, -14.842], [-6.007, -0.208, -14.609], [-0.989, 2.2, -14.596], [-2.808, -0.492, -14.596], [-7.424, 2.689, -14.582], [-5.562, 5.321, -14.586], [-2.314, 5.095, -14.597], [-4.187, 2.424, -14.515], [-6.228, -1.108, -12.279], [-8.432, -4.828, -12.266], [-6.204, 5.96, -12.257], [-2.139, -1.146, -12.256], [-8.284, 2.436, -12.241], [-2.107, 5.963, -12.246], [-4.174, 2.415, -12.111], [-6.262, -3.6, -11.656], [-8.363, 0.002, -11.472], [-4.17, 7.253, -11.471], [-2.08, 10.827, -11.465], [-4.177, 0.02, -11.285], [-2.1, 3.612, -11.287], [-6.249, 3.614, -11.284], [-6.262, -3.605, -9.026], [-8.358, -0.002, -8.906], [-10.42, 3.611, -8.901], [-4.176, 7.244, -8.905], [-4.192, -0.01, -8.771], [-2.07, 3.612, -8.772], [-6.267, 3.638, -8.768], [-8.282, -4.82, -8.057], [-6.284, 6.087, -8.058], [-6.303, -1.248, -8.056], [-8.36, 2.389, -8.045], [-2.104, 6.049, -8.046], [-2.065, -1.199, -8.045], [-4.176, 2.413, -8.03], [-8.341, -4.816, -5.5], [-2.085, 6.019, -5.5], [-6.256, -1.204, -5.5], [-8.341, 2.408, -5.5], [-2.085, -1.204, -5.5], [-4.17, 2.408, -5.5], [-6.256, 6.019, -5.5], [-6.256, -3.612, -4.666], [-8.341, 0.0, -4.666], [-4.17, 0.0, -4.666], [-6.256, 3.612, -4.666], [0.0, 0.0, -4.666], [-2.085, 3.612, -4.666], [-4.17, 7.223, -4.666], [-6.256, -3.612, -2.112], [-8.341, 0.0, -2.112], [-4.17, 0.0, -2.112], [-6.256, 3.612, -2.112], [0.0, 0.0, -2.112], [-2.085, 3.612, -2.112], [-4.17, 7.223, -2.112], [-8.341, -4.816, -1.277], [-2.085, 6.019, -1.277], [-6.256, -1.204, -1.277], [-8.341, 2.408, -1.277], [-2.085, -1.204, -1.277], [-4.17, 2.408, -1.277], [-6.256, 6.019, -1.277], [-8.341, -4.816, 1.277], [-2.085, 6.019, 1.277], [-6.256, -1.204, 1.277], [-8.341, 2.408, 1.277], [-2.085, -1.204, 1.277], [-4.17, 2.408, 1.277], [-6.256, 6.019, 1.277], [-6.256, -3.612, 2.112], [-8.341, 0.0, 2.112], [-4.17, 0.0, 2.112], [-6.256, 3.612, 2.112], [0.0, 0.0, 2.112], [-2.085, 3.612, 2.112], [-4.17, 7.223, 2.112], [-6.256, -3.612, 4.666], [-8.341, 0.0, 4.666], [-4.17, 0.0, 4.666], [-6.256, 3.612, 4.666], [0.0, 0.0, 4.666], [-2.085, 3.612, 4.666], [-4.17, 7.223, 4.666], [-8.341, -4.816, 5.5], [-2.085, 6.019, 5.5], [-6.256, -1.204, 5.5], [-8.341, 2.408, 5.5], [-2.085, -1.204, 5.5], [-4.17, 2.408, 5.5], [-6.256, 6.019, 5.5], [-4.17, 2.408, 8.031], [-8.331, -4.833, 8.04], [-8.348, 2.414, 8.044], [-6.257, -1.216, 8.048], [-2.082, 6.024, 8.049], [-6.246, 6.028, 8.052], [-2.06, -1.214, 8.055], [-4.158, -0.005, 8.834], [-2.073, 3.604, 8.846], [-8.334, 0.01, 8.88], [-6.258, 3.611, 8.862], [-6.259, -3.626, 8.896], [-4.162, 7.218, 8.928], [-10.418, 3.615, 8.941], [-4.171, 0.016, 11.382], [-2.094, 3.582, 11.383], [-8.337, 0.034, 11.428], [-6.232, 3.591, 11.403], [-6.293, -3.645, 11.445], [-10.389, 3.625, 11.493], [-4.161, 7.21, 11.48], [-2.044, 5.972, 12.323], [-6.244, -1.216, 12.282], [-2.089, -1.174, 12.294], [-6.288, 5.978, 12.306], [-4.153, 2.402, 12.421], [-8.269, 2.423, 12.454], [-8.4, -4.801, 12.495], [-8.967, -2.631, 14.6], [-3.692, 0.124, 14.64], [-2.195, 2.37, 14.684], [-5.867, 1.824, 14.709], [-7.455, -0.389, 14.733], [-5.254, -2.084, 14.831], [-4.317, 4.119, 14.802], [-6.808, -4.368, 14.888], [-7.526, 4.034, 14.825], [-0.121, 0.531, 14.871], [-9.311, 1.626, 14.964], [-2.663, 6.41, 15.018], [-3.924, 8.928, 14.97], [-5.744, 6.486, 14.977], [-2.565, 4.368, 17.104], [-4.273, 1.89, 17.065], [-9.172, -0.304, 17.142], [-7.45, 2.161, 17.118], [-6.157, -0.547, 17.201], [-7.964, -3.084, 17.219], [-3.29, -0.943, 17.238], [-5.799, 4.62, 17.188], [-1.357, 1.6, 17.251], [-8.851, 4.861, 17.247], [-5.081, -3.464, 17.278], [-2.355, 9.681, 17.275], [-4.119, 7.179, 17.282], [-8.968, 3.122, 19.426], [-8.114, -4.856, 19.474], [-1.664, -0.148, 19.477], [-3.436, -2.673, 19.491], [-7.19, 5.583, 19.459], [-1.081, 5.162, 19.409], [-2.832, 2.631, 19.411], [-4.627, 0.174, 19.449], [-6.389, -2.312, 19.469], [-2.386, 7.865, 19.418], [-4.124, 5.32, 19.384], [-5.854, 2.824, 19.361], [-7.659, 0.448, 19.418], [-8.383, -6.63, 21.646], [-1.23, 3.342, 21.651], [-3.087, 0.846, 21.744], [-4.783, -1.558, 21.751], [-6.464, -4.092, 21.652], [-2.56, 6.108, 21.607], [-4.307, 3.528, 21.63], [-6.027, 1.096, 21.73], [-7.782, -1.299, 21.655], [-3.9, 8.931, 21.654], [-5.612, 6.358, 21.646], [-7.324, 3.777, 21.63], [-9.125, 1.426, 21.646]]}}, {"contact_face": "(111)", "contact_strains_percent": [-6.4, -6.4], "area_angstrom2": 45.2, "formula": "Au40Cd24S21", "electron_barrier_eV": 0.74, "hole_barrier_eV": 1.42, "interface_energy_J_per_m2": 0.07, "rough_electron_barrier_at_the_opposite_face_eV": 0.26, "k_mesh": [4, 4, 1], "largest_force_eV_per_angstrom": 0.053, "relaxation_settled": true, "thickest_mixed_layer_angstrom": 0.0, "contact_atoms": 40, "contact_atoms_over_3.6_angstrom_from_the_semiconductors": 27, "structure_from_the_learned_potential": {"lattice_angstrom": [[0.0, 7.223, 0.0], [-6.256, -3.612, 0.0], [3.665, 1.849, 41.321]], "species": ["Au", "Au", "Au", "Au", "Au", "Au", "Au", "Au", "Au", "Au", "Au", "Au", "Cd", "Cd", "Cd", "S", "S", "S", "Cd", "Cd", "Cd", "S", "S", "S", "Cd", "Cd", "Cd", "S", "S", "S", "Cd", "Cd", "Cd", "S", "S", "S", "Cd", "Cd", "Cd", "S", "S", "S", "Cd", "Cd", "Cd", "S", "S", "S", "Cd", "Cd", "Cd", "S", "S", "S", "Cd", "Cd", "Cd", "Au", "Au", "Au", "Au", "Au", "Au", "Au", "Au", "Au", "Au", "Au", "Au", "Au", "Au", "Au", "Au", "Au", "Au", "Au", "Au", "Au", "Au", "Au", "Au", "Au", "Au", "Au", "Au"], "cartesian_positions_angstrom": [[-0.484, 3.67, -15.974], [-2.318, 1.469, -16.362], [-4.961, 2.216, -15.748], [-5.816, -2.338, -14.91], [-1.372, -0.839, -15.035], [-3.098, 4.231, -15.3], [-4.073, -0.05, -14.407], [-1.917, 1.281, -13.171], [-0.078, 4.66, -13.158], [-4.193, 3.094, -12.884], [-2.72, -1.702, -12.571], [-5.552, -1.612, -12.278], [-1.724, 3.28, -11.293], [-4.06, 0.641, -11.42], [-0.42, -0.422, -11.397], [-4.17, 0.049, -8.936], [-2.082, 3.6, -8.823], [-0.034, -0.011, -8.91], [-2.113, -1.184, -8.037], [0.023, 2.404, -8.048], [-4.203, 2.42, -8.024], [-6.256, -1.204, -5.5], [-2.085, 6.019, -5.5], [-4.17, 2.408, -5.5], [-4.17, 0.0, -4.666], [0.0, 0.0, -4.666], [-2.085, 3.612, -4.666], [-4.17, 0.0, -2.112], [0.0, 0.0, -2.112], [-2.085, 3.612, -2.112], [-6.256, -1.204, -1.277], [-2.085, 6.019, -1.277], [-4.17, 2.408, -1.277], [-6.256, -1.204, 1.277], [-2.085, 6.019, 1.277], [-4.17, 2.408, 1.277], [-4.17, 0.0, 2.112], [0.0, 0.0, 2.112], [-2.085, 3.612, 2.112], [-4.17, 0.0, 4.666], [0.0, 0.0, 4.666], [-2.085, 3.612, 4.666], [-6.256, -1.204, 5.5], [-2.085, 6.019, 5.5], [-4.17, 2.408, 5.5], [-6.304, -1.208, 8.065], [-4.186, 2.401, 8.048], [-2.119, 5.986, 8.052], [-6.286, 3.588, 8.81], [-4.198, -0.01, 8.839], [-2.128, 3.604, 8.938], [-6.294, 3.489, 11.395], [-4.202, -0.01, 11.386], [-2.167, 3.589, 11.507], [-2.178, 5.972, 12.448], [-4.186, 2.327, 12.506], [-6.292, -1.255, 12.165], [-2.693, 0.702, 14.603], [-5.368, 1.21, 15.146], [-0.02, 0.05, 14.159], [-4.406, -1.454, 14.448], [-3.58, 3.298, 15.412], [-0.887, 2.76, 14.905], [-1.77, 5.456, 15.676], [-0.462, 3.774, 17.65], [-1.236, -0.642, 18.738], [-4.017, -0.518, 17.09], [-2.237, 1.624, 17.355], [-3.088, -2.828, 18.313], [-4.877, 2.206, 18.087], [-5.862, -2.785, 16.754], [-5.591, -1.951, 19.371], [-0.112, 4.526, 20.439], [-1.949, 2.418, 20.059], [-3.727, 0.234, 19.778], [-0.919, 0.203, 21.539], [-2.751, -2.013, 21.081], [-4.577, -4.159, 20.832], [0.989, 2.441, 22.115], [0.194, -1.915, 23.222], [-1.623, -4.019, 22.786], [-3.442, 1.054, 22.509], [-0.597, 1.005, 24.247], [-2.47, -1.222, 23.769], [-4.253, -3.402, 23.559]]}, "structure_relaxed_in_r2scan": {"lattice_angstrom": [[0.0, 7.223, 0.0], [-6.256, -3.612, 0.0], [3.573, 1.891, 41.238]], "species": ["Au", "Au", "Au", "Au", "Au", "Au", "Au", "Au", "Au", "Au", "Au", "Au", "Cd", "Cd", "Cd", "S", "S", "S", "Cd", "Cd", "Cd", "S", "S", "S", "Cd", "Cd", "Cd", "S", "S", "S", "Cd", "Cd", "Cd", "S", "S", "S", "Cd", "Cd", "Cd", "S", "S", "S", "Cd", "Cd", "Cd", "S", "S", "S", "Cd", "Cd", "Cd", "S", "S", "S", "Cd", "Cd", "Cd", "Au", "Au", "Au", "Au", "Au", "Au", "Au", "Au", "Au", "Au", "Au", "Au", "Au", "Au", "Au", "Au", "Au", "Au", "Au", "Au", "Au", "Au", "Au", "Au", "Au", "Au", "Au", "Au"], "cartesian_positions_angstrom": [[-0.437, 3.661, -15.96], [-2.286, 1.496, -16.3], [-4.954, 2.232, -15.745], [-5.795, -2.333, -14.91], [-1.369, -0.824, -15.017], [-3.062, 4.219, -15.288], [-4.082, -0.026, -14.398], [-1.924, 1.274, -13.191], [-0.088, 4.68, -13.168], [-4.195, 3.091, -12.879], [-2.759, -1.731, -12.589], [-5.599, -1.594, -12.28], [-1.732, 3.275, -11.31], [-4.072, 0.612, -11.441], [-0.446, -0.406, -11.439], [-4.168, 0.048, -8.926], [-2.082, 3.601, -8.823], [-0.034, -0.018, -8.925], [-2.112, -1.187, -8.049], [0.026, 2.398, -8.066], [-4.203, 2.422, -8.037], [-6.256, -1.204, -5.5], [-2.085, 6.019, -5.5], [-4.17, 2.408, -5.5], [-4.17, 0.0, -4.666], [0.0, 0.0, -4.666], [-2.085, 3.612, -4.666], [-4.17, 0.0, -2.112], [0.0, 0.0, -2.112], [-2.085, 3.612, -2.112], [-6.256, -1.204, -1.277], [-2.085, 6.019, -1.277], [-4.17, 2.408, -1.277], [-6.256, -1.204, 1.277], [-2.085, 6.019, 1.277], [-4.17, 2.408, 1.277], [-4.17, 0.0, 2.112], [0.0, 0.0, 2.112], [-2.085, 3.612, 2.112], [-4.17, 0.0, 4.666], [0.0, 0.0, 4.666], [-2.085, 3.612, 4.666], [-6.256, -1.204, 5.5], [-2.085, 6.019, 5.5], [-4.17, 2.408, 5.5], [-6.306, -1.212, 8.058], [-4.176, 2.407, 8.037], [-2.115, 5.987, 8.043], [-6.28, 3.583, 8.843], [-4.197, -0.006, 8.846], [-2.123, 3.606, 8.972], [-6.272, 3.493, 11.403], [-4.203, -0.002, 11.376], [-2.152, 3.593, 11.529], [-2.165, 5.998, 12.459], [-4.166, 2.313, 12.567], [-6.272, -1.262, 12.211], [-2.658, 0.668, 14.612], [-5.336, 1.193, 15.126], [0.003, 0.039, 14.256], [-4.394, -1.488, 14.484], [-3.562, 3.255, 15.444], [-0.861, 2.731, 14.941], [-1.759, 5.384, 15.558], [-0.443, 3.791, 17.621], [-1.234, -0.652, 18.721], [-3.958, -0.514, 17.102], [-2.203, 1.63, 17.382], [-3.094, -2.843, 18.292], [-4.861, 2.195, 18.102], [-5.804, -2.749, 16.836], [-5.597, -1.915, 19.413], [-0.098, 4.538, 20.409], [-1.952, 2.436, 20.063], [-3.709, 0.239, 19.784], [-0.926, 0.208, 21.509], [-2.736, -2.01, 21.033], [-4.569, -4.134, 20.808], [0.974, 2.448, 22.117], [0.136, -1.91, 23.177], [-1.659, -4.026, 22.76], [-3.49, 1.068, 22.479], [-0.617, 0.998, 24.197], [-2.53, -1.198, 23.699], [-4.288, -3.403, 23.519]]}}], "notes_on_the_results": {"notes": ["the search could add or remove atoms at the chemical potentials given, as if from a reservoir, and the interface energy includes what that gained; had the two crystals been their only source, with pure elements left over, the same cells would give 0.72 J/m², or less if those elements reacted in turn", "in cell 4 the thin contact has sheared, changed its structure or lost its order, as most atoms in its middle have left its crystal's sites, and the interface energy includes what that gained", "the calculated gap is 0.2 to 0.4 eV narrower than the measured one"]}, "run_times": ["structure search with the learned potential PET-MAD, 4 runs (85 to 191 atoms): 398 to 541 s each on 16 vCPUs (AMD EPYC, Intel Xeon).", "r²SCAN relaxation in our DFT code, 3 runs (85 to 164 atoms): 78 to 223 s each on 16 vCPUs (AMD EPYC).", "r²SCAN single point in our DFT code (164 atoms): 620 s on 60 vCPUs (AMD EPYC).", "r²SCAN single point in our DFT code, 2 runs (85 to 112 atoms): 98 to 174 s each on 16 vCPUs (AMD EPYC).", "r²SCAN relaxation in our DFT code (191 atoms): 583 s on 60 vCPUs (Intel Xeon).", "r²SCAN single point in our DFT code (191 atoms): 888 s on 60 vCPUs (Intel Xeon)."]}